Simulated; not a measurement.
{"formula": "BPO4", "space_group": "I-4", "property": "point defect", "of": {"defect": "Ge on B's site"}, "method": {"name": "HSE06 supercell at one k-point, with the atoms held where r²SCAN left them after a search in PBEsol, and corrected for its size", "program": "VASP 6.6.1, with our DFT code for the band gap and the permittivities, and pydefect 0.10.1 for the correction", "known_error": "Twenty donors' levels were 0.13 eV from measured ones on average, but the eight deeper than 0.1 eV were 0.3 off and the worst 1.2."}, "notes": ["Charges from +1 to −3 were calculated, in a supercell of 78 atoms whose images lie 9.7 Å apart. There, at one mean-value k-point, away from Γ, VASP relaxed 17 defect structures with PBEsol, and then, with r²SCAN, the best at each charge that the defect held. A relaxation stops, often at its first step in the second functional, once it is predicted to gain under 4 meV more in the first or 8 meV in the second, and that gain is counted. One that runs out of steps may have up to 50 meV left. The size correction (after Kumagai and Oba) uses a static permittivity of 4.6 to 5.1 by axis.", "Only the nearest neighbours are listed, so longer bonds may be left out.", "The remaining notes are on the crystal's structure and ground state.", "The gap in r²SCAN is typically 20 to 30% too narrow, by our tests."], "caution": "Some of these results are doubtful; see the notes after them.", "values": {"host_band_gap_eV": 9.52, "stable_charges": null, "transition_levels": [{"charges": "+1/0", "above_valence_band_eV": 5.48, "below_conduction_band_eV": 4.04}, {"charges": "0/-1", "above_valence_band_eV": 5.53, "below_conduction_band_eV": 3.99}, {"charges": "-1/-3", "above_valence_band_eV": null, "below_conduction_band_eV": null}]}, "structure": {"cell": {"a": 4.351, "c": 6.66}, "sites": [["B", "2a", 0, 0, 0], ["P", "2c", 0, 0.5, 0.25], ["O", "8g", 0.1387, 0.2414, 0.1231]], "relaxed_in": "r²SCAN", "starting_structure": "a measured one from the Crystallography Open Database"}, "ground_state": {"method": "r²SCAN", "program": "our DFT code", "energy_above_hull_meV_per_atom": 0, "magnetic_order": "none"}, "notes_on_the_results": {"notes": ["VASP then ran HSE06 on five of the defect's structures and on the perfect cell, with the atoms held. Those are the states that were stable in r²SCAN or might become so, and the hybrid hasn't tested any other charge. The valence-band top is the perfect cell's highest level, moved by r²SCAN's step from its k-point to the true top, and the gap of 9.5 eV is HSE06's by our DFT code.", "The study in r²SCAN has these doubts. At a charge of −3, but for the move of the conduction-band bottom to HSE06's, electrons are bound hardly more deeply than in the perfect crystal, if at all, and may lie on the host. So that charge isn't counted. Whether a charge more negative than −1 is stable isn't known, since that turns on an energy that this method can't give. The hybrid ran only on its structures, so a level beside a charge of −3 isn't settled here either.", "As the Fermi level rises through the gap, the defect's charge seems to go from +1 to 0, then −1, then −3. (+1/0) lies 5.48 eV above the valence-band top and 4.04 eV below the conduction-band bottom. (0/−1) lies 5.53 eV above the valence-band top and 3.99 eV below the conduction-band bottom. (−1/−3) isn't settled, and came out 8.10 eV above the valence-band top and 1.42 eV below the conduction-band bottom. It takes more than one electron at once (negative U), and there the charge −2 lies 0.90 eV higher.", "Counting from the valence-band top, the study from r²SCAN's energies, in the same gap, has (+1/0) at 5.41 eV; (0/−1) at 5.64 eV; (−1/−3) at 8.02 eV. Not all of that study's levels are settled.", "At a charge of +1, it has 4 O at 1.73 Å, where B had 4 O at 1.46 Å. At a charge of 0, with one unpaired electron and 48% of the atoms' spin on one Ge, it has 4 O at 1.82 to 1.89 Å, where B had 4 O at 1.46 Å, and lies 0.3 Å off the site. At a charge of −1, it has 4 O at 1.96 to 2.09 Å, where B had 4 O at 1.46 Å, and lies 0.5 Å off the site, and 2 O atoms have moved 0.8 to 0.9 Å away from the defect's site. At a charge of −3, it has 2 O at 1.93 to 2.02 Å, where B had 4 O at 1.46 Å (of which 3 O are now 2.37 to 3.57 Å away), and lies 1.9 Å off the site, and one O atom has moved 1.7 Å away from the defect's site.", "The charge 0 is stable by only 0.02 eV, which is within this method's error, so it may not be stable at all. HSE06 often makes so wide a gap too narrow, by a few tenths of an eV or, in the widest, by over 2 eV, so levels may lie further from one edge or both than is given, and one just inside the true gap may be missed."]}, "run_times": {"this_property": ["Our DFT code, r²SCAN single point (6 atoms, 144 k-points): 3 s on 4 vCPUs (AMD EPYC).", "Our DFT code, HSE06 single point with band energies (6 atoms, 75 k-points, bands at 4 k-points): 16 s on 16 vCPUs (AMD EPYC).", "Our DFT code, r²SCAN single point with band energies (6 atoms, 7×7×7 k-mesh, bands at 4 k-points): 8 s on 4 vCPUs (AMD EPYC).", "Our DFT code, r²SCAN DFPT Γ-point phonons, permittivity and Born charges with their ground state (6 atoms, 144 k-points, further k-points of its own for the field's response): 12 s on 4 vCPUs (AMD EPYC).", "pydefect, finite-size charge corrections, 22 runs: 1 to 2 s each on 4 vCPUs (AMD EPYC), summing to 42 s.", "Its runs, timed or not, include those on the perfect crystal, and the semilocal search for the defect's structures."]}}